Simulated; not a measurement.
{"formula": "La3YO6", "space_group": "R-3", "property": "point defect", "of": {"defect": "Mg on Y's site", "site": ["Y", "3a", 0, 0, 0]}, "method": {"name": "HSE06 supercell at one k-point, with the atoms held where r²SCAN left them after a search in PBEsol, and corrected for its size", "program": "VASP 6.6.1, with our DFT code for the band gap and the permittivities, and pydefect 0.10.1 for the correction", "known_error": "Only two deep acceptors' levels were checked, which were 0.06 and 0.13 eV deeper than measured; it binds localised holes less deeply than our study in r²SCAN, by up to 2 eV in the widest gaps."}, "notes": ["This Mg has no valence electron left to give once the defect's charge is −1, so at +1 the further holes are on the host's atoms. Only the nearest neighbours are listed, so longer bonds may be left out.", "The remaining notes are on the crystal's structure and ground state.", "The gap in r²SCAN is typically 20 to 30% too narrow, by our tests."], "caution": "Some of these results are doubtful; see the notes after them.", "values": {"host_band_gap_eV": 5.38, "stable_charges": [1, -1], "transition_levels": [{"charges": "+1/-1", "above_valence_band_eV": 1.04, "below_conduction_band_eV": 4.35}]}, "structure": {"cell": {"a": 10.145, "c": 11.787}, "sites": [["La", "18f", 0.0384, 0.2661, 0.2089], ["Y", "3a", 0, 0, 0], ["Y", "3b", 0, 0, 0.5], ["O", "18f", 0.0274, 0.1845, 0.8776], ["O", "18f", 0.0303, 0.2121, 0.4056]], "relaxed_in": "r²SCAN", "starting_structure": "a calculated one from the Alexandria database"}, "ground_state": {"method": "r²SCAN", "program": "our DFT code", "energy_above_hull_meV_per_atom": 4, "magnetic_order": "none"}, "notes_on_the_results": {"notes": ["Charges from +3 to −1 were calculated, in a supercell of 60 atoms whose images lie 10.1 Å apart. There, at one mean-value k-point, away from Γ, VASP relaxed 17 defect structures with PBEsol, and then, with r²SCAN, the best at each charge that the defect held. A relaxation stops, often at its first step in the second functional, once it is predicted to gain under 4 meV more in the first or 8 meV in the second, and that gain is counted. One that runs out of steps may have up to 50 meV left. The size correction (after Kumagai and Oba) uses a static permittivity of 14.9 to 16.6 by axis. Of two sites it is on the one that is lowest at a charge of −1, by 0.55 eV in PBEsol. Its other charges were started only there, and on another site its levels may differ.", "VASP then ran HSE06 on three of the defect's structures and on the perfect cell, with the atoms held. Those are the states that were stable in r²SCAN or might become so, and the hybrid hasn't tested any other charge. The valence-band top is the perfect cell's highest level, moved by r²SCAN's step from its k-point to the true top, and the gap of 5.4 eV is HSE06's by our DFT code.", "As the Fermi level rises through the gap, the defect's charge goes from +1 to −1. (+1/−1) lies 1.04 eV above the valence-band top and 4.35 eV below the conduction-band bottom. It takes more than one electron at once (negative U), and there the charge 0 lies 0.30 eV higher.", "Counting from the valence-band top, the study from r²SCAN's energies, in the same gap, has (+1/0) unsettled at 0.74 eV; (0/−1) at 1.07 eV. That study's energy at a charge of 0 isn't plain r²SCAN's, whose self-interaction tends to spread a carrier. The trapped hole's energy is taken from its orbital, as calculated in the same structure without that carrier.", "At a charge of −1, it has 6 O at 2.20 to 2.22 Å, where Y had 6 O at 2.27 Å. At a charge of +1, it has 6 O at 2.01 to 2.32 Å, where Y had 6 O at 2.27 Å, and lies 0.3 Å off the site, and 2 O atoms have moved 0.7 to 0.8 Å off their sites, and two O have formed a bond of 1.53 Å.", "At a charge of +1, HSE06 leaves a force of 0.7 eV/Å, net of any in the perfect cell, on an atom, so that state might gain up to some tenths of an eV by relaxing. With self-interaction taken out, the study in r²SCAN traps a hole 1.07 eV from the valence-band top, at a charge of 0. Methods can differ by half an eV or more on such a carrier, even on one structure.", "Much of the conduction-band bottom lies on La, whose 4f levels r²SCAN misplaces, so the defect's levels are less sure than usual.", "HSE06 often makes so wide a gap too narrow, by a few tenths of an eV or, in the widest, by over 2 eV, so levels may lie further from one edge or both than is given, and one just inside the true gap may be missed.", "The remaining notes are on the crystal's structure and ground state.", "Learned potentials relaxed some other structures of this formula and put them higher, and DFT didn't calculate them, so one may still be lower."]}, "run_times": {"this_property": ["Our DFT code, r²SCAN single point (20 atoms, 32 k-points): 11 s on 4 vCPUs (Intel Xeon 6975P-C).", "Our DFT code, HSE06 single point with band energies (20 atoms, 3×3×3 k-mesh, bands at 1 k-point): 72 s on 16 vCPUs (AMD EPYC).", "Our DFT code, r²SCAN single point with band energies (20 atoms, 54 k-points, bands at 4 k-points): 6 s on 16 vCPUs (AMD EPYC).", "Our DFT code, r²SCAN DFPT Γ-point phonons, permittivity and Born charges with their ground state (20 atoms, 32 k-points, further k-points of its own for the field's response): 32 s on 16 vCPUs (AMD EPYC).", "pydefect, finite-size charge corrections, 24 runs: 2 to 4 s each on 4 vCPUs (AMD EPYC), summing to 57 s.", "Its runs, timed or not, include those on the perfect crystal, and the semilocal search for the defect's structures."]}}